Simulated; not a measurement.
{"formula": "SrMg2PtAu", "space_group": "I4mm", "property": "surface energy and work function", "of": {"face": "(0 0 1)", "terminations": ["half a plane of Au, with Sr at 1.40 Å beneath it as cut", "half a plane of Au, with 2 Mg at 1.75 Å beneath it as cut"]}, "method": {"name": "r²SCAN on a slab", "program": "dft", "known_error": "In our r²SCAN tests, work functions were 0.2 eV too low on average and up to 0.7 (37 faces of 16 crystals), and five elements' mean surface energies within 21% of measurement; compounds' are untested."}, "notes": ["The surface stress is rough: in our test on one face of a metal, it went from 0.8 to 1.9 N/m with the mesh and the thickness.", "The cut leaves half of one plane on each side, and a face that ends in a whole plane can have very different values.", "The cut breaks 21.4 Sr–Mg (3.82 Å), 10.7 Mg–Au (2.78 Å), 10.7 Sr–Au (3.36 Å) and 2.7 Pt–Au (2.74 Å) bonds per nm², for the two new faces together.", "The slab's two sides differ, so its energy and stress are their means, and any pair of numbers is in the order of the terminations.", "The slab is bare and stoichiometric. A learned potential (PET-OMat) chose its cut and starting positions, from which r²SCAN relaxed it, with its middle held. A reconstruction may have been missed, and no other thickness was tried.", "The values leave out spin–orbit coupling."], "structure": {"cell": {"a": 4.319, "c": 12.112}, "sites": [["Sr", "2a", 0, 0, 0], ["Mg", "4b", 0, 0.5, 0.2403], ["Pt", "2a", 0, 0, 0.6106], ["Au", "2a", 0, 0, 0.3845]], "relaxed_in": "r²SCAN", "starting_structure": "a calculated one from the Open Quantum Materials Database", "slab": {"atoms": 30, "thickness_A": 18.2, "surface_cell": {"a": 6.11, "b": 6.11, "gamma": 90.0}}}, "values": {"mean_surface_energy_J_per_m2": 0.93, "work_function_eV": [3.44, 3.86], "mean_tensile_surface_stress_averaged_over_directions_N_per_m": 0.4, "outer_atoms_move_out_from_slab_middle_A": [{"Au": -0.11}, {"Au": -0.19}]}, "ground_state": {"method": "r²SCAN", "program": "dft", "energy_above_hull_meV_per_atom": 10, "magnetic_order": "none"}, "notes_on_the_results": {"notes": ["Another cut of this face gives 0.92 J/m², as the mean of its two sides."]}, "run_times": {"this_property": ["The learned potential PET-OMat, first guess at the structure, which DFT may not use (5 atoms): 11 s on 4 vCPUs (AMD EPYC).", "The learned potential PET-OMat, screening and relaxations of candidate slabs, 3 runs (at most 112 atoms): from 29 s (1 face) to 1.8 min (12 faces) on 16 vCPUs, summing to 3.0 min.", "r²SCAN relaxation in a fixed cell, 5 runs (cell with vacuum): from 12 s (15 atoms, 81 k-points, 4 steps) to 2.7 min (40 atoms, 27 k-points, 5 steps) on 16 vCPUs, summing to 6.1 min.", "r²SCAN single point, 7 runs: from 12 s (15 atoms, 169 k-points, cell with vacuum) to 75 s (20 atoms, 104 k-points, cell with vacuum) on 16 vCPUs, summing to 5.1 min.", "r²SCAN single point, 3 runs (5 atoms): from 80 s (1,859 k-points) to 2.4 min (1,716 k-points) on 4 vCPUs (Intel Xeon), summing to 6.0 min.", "Together these used 4.2 vCPU-hours.", "These runs were for 5 cuts of its faces together."]}}